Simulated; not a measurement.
{"reaction": "[TeOF₄(OH)]⁻ + HF ⇌ [TeOF₅]⁻ + H₂O", "what": "Exchange of hydroxide, oxide or water for HF, to give Te(VI) with 5 × fluoride, at a net charge of −1", "ligand": {"name": "fluoride", "as_a_neutral_molecule": "HF", "SMILES_without_its_movable_protons,_and_with_its_donors_numbered": "[F-:1]"}, "about": "An equilibrium in water at 25 °C and infinite dilution, of the sort that decides what wet etches, cleans and polishes dissolve and keep in solution. A complex here has one central atom, and is given in its lowest form found, with whatever number of bound waters that has. Ions and ligands are crossed to fill series, so many of these species would really precipitate, polymerise or react further, or form too slowly to be seen, and none of that is considered.", "series": ["Exchange of hydroxide, oxide or water for HF, to give M(VI) with 5 × fluoride, at a net charge of −1", "Exchange of hydroxide, oxide or water for L, with a charge of 0, to give Te(VI) with 5 × L, at a net charge of −1", "Exchange of hydroxide, oxide or water for HF, to give Te(VI) with n × fluoride, at a net charge of −1", "Exchange of hydroxide, oxide or water for HF, to give Te(VI) with 5 × fluoride, at a net charge of q"], "method": {"solvent": "There are two models of the water, both inside a continuum. The fuller one gives each solute 12 explicit outer waters, beyond any that are bound to its centre. The other has no outer waters. The continuum has no hydrogen bonds, and hydrates small or highly charged ions too weakly, so without outer waters a reaction that neutralises charge is often too favourable by many powers of ten.", "structures": "The learned potential OrbMol-v2, with a cheap continuum and corrections from DFT, searched the number of bound waters, the donors, the protons' places, the shape and the conformation. The lowest forms were then relaxed in B3LYP-D4 by PySCF, in C-PCM water with SMD's radii, with def2-SVP on H to F, def2-TZVP on heavier atoms (less the main groups' f functions), and diffuse functions on N, chalcogens and halogens. They were ranked by their free energy in ωB97M-V, the main method, less 8 kJ/mol for each bound water, which is our estimate of its gain from outer waters. The lowest was given outer waters, as were any close second and any likely form with one or two more bound waters, which may last only among outer ones. The lowest of those was then taken, by that method and the potential's vibrations, or by DFT's own where those were in doubt. It's used in every method. The model with no outer waters uses the form from which that cluster was begun, which needn't be its own lowest. Except under its clusters, a species is described below as it is with no outer waters.", "outer_waters": "The learned potential searched about 250 arrangements of the outer waters on that form, and B3LYP-D4 relaxed the whole of the likeliest cluster in which the solute keeps its protons and ligands. Its vibrations are from one-sided differences of DFT's forces, less the potential's estimate of their anharmonic error. A solute X has the chemical potential of X(H₂O)₁₂, less that of (H₂O)₁₂ at a twelfth of the liquid's concentration. One minimum so stands for the liquid's many arrangements. Bound waters may come off as it relaxes, which leaves more than 12 outer ones, and those further ones are subtracted at water's own chemical potential. The solute's conformation isn't searched again among the waters, so it may keep an inner hydrogen bond that they would really open. A free ligand, or an ion with only water's ligands, usually has the mean of two or three independent searches. Any CCSD(T) value with outer waters is ωB97M-V's, plus what CCSD(T) changes in the reaction without them, in which each proton is for this counted as H₃O⁺ less H₂O. There is none if a species has another form among the waters.", "free_energies": "All methods share the terms for nuclear motion: a rigid rotor with B3LYP-D4's unscaled harmonic vibrations, from differences of its forces, with Grimme's free-rotor entropy for modes under about 100 cm⁻¹. Small imaginary wavenumbers, which waters' nearly free turns often give, count as real. The terms include the spin's multiplicity and the symmetry number, which for a complex and its clusters is that of its donors on the nearest ideal polyhedron, halved if it's chiral and its ligand isn't. A linear complex has the whole molecule's, if that is larger. Other forms, conformers and orbital degeneracy aren't counted. Solutes are at 1 mol/L, and water is the pure liquid.", "energies": "Final energies are single points by PySCF, in the def2-TZVPD basis with density fitting, in SMD's continuum of water at 25 °C, with SMD18's radii for Br and I and at least 2 Å for each metal. Elements past Kr have def2's scalar-relativistic core potentials, and there is no other relativity, no spin–orbit coupling and no counterpoise correction. The second continuum is C-PCM, with 1.2 times the van der Waals radii (1.32 Å for H, and at least 2.4 Å for metals) and no surface tensions. The values in a vacuum are on the same structures. There most ions with two or more negative charges don't bind their last electrons, which only the basis holds in. CCSD(T) is a composite estimate of its basis limit in a vacuum, with ωB97M-V's solvation energy added: Hartree–Fock in quadruple zeta, MP2's correlation extrapolated from triple and quadruple zeta (both by PySCF), and Psi4's DLPNO-CCSD(T) less its local MP2 in triple zeta, with its normal cut-offs, but for a tight one on pairs and looser ones on triples. The bases are jun-cc-pV(n+d)Z for H, B to F and Al to Cl, cc-pwCVnZ for the d block, and aug-cc-pwCVnZ less its highest diffuse shell for the heavier p block, with core potentials from Cu on. The d block's outer cores and the heavier p block's d shells are correlated, and other cores are frozen. On 14 small reactions of ours, the local approximation was 0.014 eV (0.6% of their mean size) from canonical CCSD(T) on average, and at most 0.04 eV (3%), and bound every complex a little too weakly.", "water": "With outer waters, a water molecule's chemical potential is the step from (H₂O)₁₂ to (H₂O)₁₃, by the means of about 16 searches of each. Without them, it's that of one molecule in the continuum, at 55.34 mol/L.", "properties": "Charges, spins and Wiberg's bond orders are of ωB97M-V's orbitals in SMD, in intrinsic atomic orbitals that are built on the free atoms' Hartree–Fock orbitals. The frontier levels are that calculation's too, where the lowest empty one is often a diffuse state, and the dipole is about the centre of mass.", "tests": "Of 464 species that were searched again with twice the starts, 13 came out over 14 kJ/mol lower with outer waters, which is 2.5 powers of ten in a constant, and 13 as much higher. The largest fall was 25 kJ/mol. Of 925 searches of outer waters on ions that had several, 1 ended over 25 kJ/mol above their middle one, or the lower of two. Such a stray is left out, but wouldn't be noticed in a complex with a ligand, which nearly always has only one. In 189 reactions with no outer waters, ωB97M-V/def2-QZVPPD was 2.9 kJ/mol from the main method on average (4.2% of their free energies' mean size). In 189 reactions with no outer waters, ωB97M-V by Psi4 was 0.9 kJ/mol from the main method on average (1.3% of their free energies' mean size).", "runs": "The runs below include those on rival forms, whose warnings needn't apply to the forms that are used."}, "results": [{"model": "with 12 outer waters", "equation": "[TeOF₄(OH)]⁻ + HF ⇌ [TeOF₅]⁻ + H₂O", "known_error": "We found too few measured constants of this sort to check it. As a rough guide, this is the check of our binding constants. Against 553 binding constants that were measured, or follow from measured constants, ωB97M-V's values with 12 outer waters were 2.5 powers of ten off on average (50% of their mean size), with a mean error of +1.8.", "scatter": "Independent searches of one solute's outer waters scatter by about 6 kJ/mol, which here is a standard deviation of about 1.5 in the value.", "log₁₀ K of exchange": {"ωB97M-V": -3.9, "PBE0-D3(BJ)": -4.8, "r²SCAN-D4": -5.1, "CCSD(T)": -4.3}, "agreement": "The 4 methods agree in sign, and span 1.2, or 31% of ωB97M-V's value. They share the structures and the model of the water, whose errors aren't in that spread."}, {"model": "with no outer waters", "equation": "[TeOF₄(OH)]⁻ + HF ⇌ [TeOF₅]⁻ + H₂O", "known_error": "We found too few measured constants of this sort to check it. As a rough guide, this is the check of our binding constants. Against 553 binding constants that were measured, or follow from measured constants, ωB97M-V's values with no outer waters were 9.3 powers of ten off on average (185% of their mean size), with a mean error of +9.3.", "log₁₀ K of exchange": {"ωB97M-V": 1.1, "PBE0-D3(BJ)": 1.0, "r²SCAN-D4": 1.8, "LC-ωPBE-D3(BJ)": 1.3, "CCSD(T)": 0.7}, "agreement": "The 5 methods agree in sign, and span 1.1, or 100% of ωB97M-V's value. They share the structures and the model of the water, whose errors aren't in that spread.", "in_another_continuum": {"ωB97M-V in C-PCM": 1.5}}], "free_energy's_parts_kJ_per_mol": {"ωB97M-V energy in a vacuum": -40.2, "ωB97M-V SMD solvation": 21.5, "B3LYP-D4 nuclear motion, with spin and symmetry": 12.3, "total with no outer waters": -6.4, "ωB97M-V change to the model with outer waters": 28.6, "total with 12 outer waters": 22.2}, "species": [{"species": "[TeOF₄(OH)]⁻", "spin": "singlet", "coordination_number": 6, "shape": "octahedral", "opposite_each_other": ["F and F", "F and O", "F and OH"], "bonds_to_the_centre": [{"donor": "F", "B3LYP-D4_lengths_Å": [1.943, 1.949, 1.949, 1.953], "ωB97M-V_bond_orders": [0.48, 0.47, 0.47, 0.47]}, {"donor": "O", "B3LYP-D4_lengths_Å": [1.828], "ωB97M-V_bond_orders": [1.03]}, {"donor": "OH", "B3LYP-D4_lengths_Å": [1.952], "ωB97M-V_bond_orders": [0.64]}], "ωB97M-V_charges_e": {"Te": 2.95, "F, on average": -0.61, "O": -1.07, "OH": -0.44}, "most_positive_proton": {"on": "O", "ωB97M-V_charge_e": 0.425, "B3LYP-D4_bond_length_Å": 0.977}, "ωB97M-V_levels_eV": {"highest filled": -11.16, "lowest empty": -0.857}, "ωB97M-V_dipole_D": 3.28, "ωB97M-V_SMD_solvation_energy_kJ_per_mol": -236.6, "CCSD_T1_diagnostic": 0.0158, "B3LYP-D4_zero_point_energy_kJ_per_mol": 64.1, "symmetry_number": 1, "searched": {"relaxations by the learned potential": 352, "constitutions ranked by DFT": 5, "forms that DFT began to relax": 7}, "its_clusters_with_outer_waters": [{"hydrogen_bonds_given_to_the_outer_waters": 1, "hydrogen_bonds_taken_from_them": 4, "ωB97M-V_charge_on_them_e": -0.1, "B3LYP-D4_bonds_to_the_centre_Å": {"F": [1.936, 1.943, 1.945, 1.95], "O": [1.847], "OH": [1.916]}, "ωB97M-V_chemical_potential_less_that_with_no_outer_waters_kJ_per_mol": 8.0}]}, {"species": "HF", "spin": "singlet", "most_positive_proton": {"on": "F", "ωB97M-V_charge_e": 0.511, "B3LYP-D4_bond_length_Å": 0.936}, "ωB97M-V_most_negative_donor's_charge_e": -0.51, "ωB97M-V_levels_eV": {"highest filled": -14.327, "lowest empty": 2.126}, "ωB97M-V_dipole_D": 2.17, "ωB97M-V_SMD_solvation_energy_kJ_per_mol": -17.9, "CCSD_T1_diagnostic": 0.01, "B3LYP-D4_zero_point_energy_kJ_per_mol": 23.4, "symmetry_number": 1, "searched": {"relaxations by the learned potential": 88, "constitutions ranked by DFT": 1, "forms that DFT began to relax": 1}, "its_clusters_with_outer_waters": [{"hydrogen_bonds_given_to_the_outer_waters": 1, "hydrogen_bonds_taken_from_them": 2, "ωB97M-V_charge_on_them_e": 0.17, "ωB97M-V_chemical_potential_less_that_with_no_outer_waters_kJ_per_mol": -12.1}, {"hydrogen_bonds_given_to_the_outer_waters": 1, "hydrogen_bonds_taken_from_them": 1, "ωB97M-V_charge_on_them_e": 0.16, "ωB97M-V_chemical_potential_less_that_with_no_outer_waters_kJ_per_mol": -9.1}, {"hydrogen_bonds_given_to_the_outer_waters": 1, "hydrogen_bonds_taken_from_them": 2, "ωB97M-V_charge_on_them_e": 0.17, "ωB97M-V_chemical_potential_less_that_with_no_outer_waters_kJ_per_mol": -8.6}]}, {"species": "[TeOF₅]⁻", "spin": "singlet", "coordination_number": 6, "shape": "octahedral", "opposite_each_other": ["F and F", "F and F", "F and O"], "bonds_to_the_centre": [{"donor": "F", "B3LYP-D4_lengths_Å": [1.931, 1.935, 1.936, 1.936, 1.936], "ωB97M-V_bond_orders": [0.5, 0.49, 0.49, 0.49, 0.49]}, {"donor": "O", "B3LYP-D4_lengths_Å": [1.818], "ωB97M-V_bond_orders": [1.07]}], "ωB97M-V_charges_e": {"Te": 3.0, "F, on average": -0.59, "O": -1.03}, "ωB97M-V_levels_eV": {"highest filled": -11.53, "lowest empty": -1.221}, "ωB97M-V_dipole_D": 1.77, "ωB97M-V_SMD_solvation_energy_kJ_per_mol": -202.2, "CCSD_T1_diagnostic": 0.0158, "B3LYP-D4_zero_point_energy_kJ_per_mol": 34.1, "symmetry_number": 4, "searched": {"relaxations by the learned potential": 352, "constitutions ranked by DFT": 4, "forms that DFT began to relax": 3}, "B3LYP-D4_harmonic_wavenumbers_cm⁻¹": "162 164 193 238 262 263 273 301 303 522 527 565 566 571 784", "B3LYP-D4_atoms_Å": "Te 0.000 0.000 0.000; F -1.780 -0.224 -0.726; F 0.530 -0.536 -1.778; F 0.071 -1.906 0.330; F 1.914 0.088 0.278; F 0.061 1.770 -0.782; O -0.499 0.504 1.674", "its_clusters_with_outer_waters": [{"hydrogen_bonds_given_to_the_outer_waters": 0, "hydrogen_bonds_taken_from_them": 3, "ωB97M-V_charge_on_them_e": -0.17, "B3LYP-D4_bonds_to_the_centre_Å": {"F": [1.923, 1.925, 1.926, 1.926, 1.926], "O": [1.829]}, "ωB97M-V_chemical_potential_less_that_with_no_outer_waters_kJ_per_mol": 17.6}], "the_first_cluster's_B3LYP-D4_atoms_Å": "Te 0.000 0.000 0.000; F -0.906 1.182 1.220; F -1.286 -1.288 0.631; F 1.055 -0.653 1.470; F 0.618 -1.475 -1.073; F -1.348 0.372 -1.324; O 1.220 1.216 -0.614; O 3.865 0.434 -1.018; H 4.368 0.956 -0.337; H 2.922 0.660 -0.854; O 4.109 2.039 -3.195; H 4.730 1.712 -3.863; H 4.127 1.383 -2.451; O 5.191 1.772 0.930; H 4.745 2.649 0.942; H 4.815 1.250 1.676; O 4.105 -0.056 2.733; H 4.722 -0.369 3.411; H 4.081 -0.772 2.053; O -0.943 6.274 -3.044; H -0.166 5.728 -2.768; H -0.555 7.066 -3.447; O 1.302 2.150 -3.265; H 1.163 1.723 -2.393; H 2.273 2.090 -3.397; O 3.999 4.587 -2.066; H 3.037 4.752 -2.194; H 4.141 3.708 -2.485; O 1.196 3.808 0.375; H 1.163 2.862 0.109; H 2.147 3.977 0.576; O 3.918 4.211 0.614; H 4.254 4.997 1.071; H 4.031 4.390 -0.360; O 3.975 -1.822 0.596; H 3.960 -1.101 -0.079; H 4.799 -2.304 0.430; O 1.183 4.720 -2.251; H 1.156 3.838 -2.698; H 1.101 4.492 -1.294; O -0.573 4.255 2.443; H 0.079 4.116 1.715; H -0.493 5.194 2.669"}], "run_times": ["a search by a learned potential (OrbMol-v2, with a cheap continuum), with single points by B3LYP-D4 in C-PCM water in PySCF, 4 runs (2 to 11 atoms): 18 to 78 s each on 8 vCPUs (AMD EPYC).", "relaxation of the likeliest forms by B3LYP-D4 in C-PCM water, in PySCF, 3 runs (2 to 8 atoms): 16 to 195 s each on 4 vCPUs (AMD EPYC).", "a search by a learned potential (OrbMol-v2, with a cheap continuum), with single points and forces by B3LYP-D4 in C-PCM water in PySCF, 2 runs (10 to 11 atoms): 64 to 73 s each on 8 vCPUs (Intel Xeon).", "relaxation of the likeliest forms by B3LYP-D4 in C-PCM water, in PySCF, 2 runs (10 to 11 atoms): 36 to 49 s each on 8 vCPUs (Intel Xeon).", "vibrations by B3LYP-D4 in C-PCM water, in PySCF, 4 runs (2 to 8 atoms): 5 to 140 s each on 4 vCPUs (AMD EPYC).", "def2-TZVPD single points in PySCF, in four functionals in SMD water, and in ωB97M-V also in C-PCM and a vacuum, 7 runs (2 to 8 atoms): 9 to 179 s each on 4 vCPUs (AMD EPYC, Intel Xeon).", "a search of outer waters by a learned potential (OrbMol-v2, with a cheap continuum), 5 runs (38 to 44 atoms): 374 to 887 s each on 32 vCPUs (AMD EPYC, Intel Xeon).", "relaxation with outer waters by B3LYP-D4 in C-PCM water, in PySCF, 5 runs (38 to 44 atoms): 313 to 1,164 s each on 16 vCPUs (AMD EPYC, Intel Xeon).", "vibrations with outer waters by B3LYP-D4 in C-PCM water, in PySCF, 5 runs (38 to 44 atoms): 856 to 1,986 s each on 32 vCPUs (AMD EPYC).", "def2-TZVPD single points in PySCF, in three functionals in SMD water, 2 runs (43 to 44 atoms): 791 to 893 s each on 16 vCPUs (AMD EPYC).", "def2-TZVPD single points in PySCF, in three functionals in SMD water, 3 runs (38 atoms): 551 to 857 s each on 8 vCPUs (AMD EPYC, Intel Xeon)."]}